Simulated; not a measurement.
{"formula": "Cu3Ga3Te4Se2", "space_group": "C2", "property": "point defect", "of": {"defect": "Se on Te's site", "site": ["Te", "4c", 0.0811, 0.7529, 0.0913]}, "method": {"name": "r²SCAN+rVV10 supercell at one k-point, searched from several starting structures in PBEsol, corrected for its size, and set against HSE06's band edges", "program": "VASP 6.6.1, with our DFT code for the band edges and the permittivity, and pydefect 0.10.1 for the correction", "known_error": "This sort of defect wasn't checked systematically, but donors' levels deeper than 0.1 eV were 0.4 eV from measured ones on average, and anion vacancies' 0.6 eV; formation energies were 0.5 eV off for Schottky and Frenkel pairs, nearly all in halides, and a like calculation of neutral oxygen vacancies was 0.8 eV off."}, "notes": ["Charges from +2 to −2 were calculated, in a supercell of 96 atoms whose images lie 11.7 Å apart. There, at one mean-value k-point, away from Γ, VASP relaxed 17 defect structures with PBEsol, and then, with r²SCAN+rVV10, the best at each charge that the defect held. A relaxation stops, often at its first step in the second functional, once it is predicted to gain under 4 meV more in the first or 8 meV in the second, and that gain is counted. One that runs out of steps may have up to 50 meV left. The size correction (after Kumagai and Oba) uses a static permittivity of 12.6 to 13.5 by axis. Of three sites it is on the one that is lowest at a charge of 0, by 0.00 and 0.08 eV in PBEsol. Its other charges were started only there, and on another site its levels may differ. Of the four sites that Te has, only three were calculated.", "An electron that might trap itself beside it wasn't sought. Only the nearest neighbours are listed, so longer bonds may be left out.", "The remaining notes are on the crystal's structure and ground state.", "r²SCAN+rVV10 puts Cu's and Ag's filled d levels too high, so such a compound's gap is typically 0.6 to 1.1 eV too narrow, and can close.", "With spin–orbit coupling a gap in r²SCAN+rVV10 is usually too narrow, so it needn't be nearer the real one than the gap without."], "caution": "The crystal's structure or ground state is in some doubt; see the notes after the results.", "values": {"host_band_gap_eV": 1.31, "stable_charges": [0], "transition_levels": [], "formation_energy_with_fermi_level_at_valence_band_top_eV": {"0": -0.01}, "formation_energy_with_fermi_level_in_mid_gap_eV": -0.01, "growth_for_these_energies": {"favours_the_defect": "most", "chemical_potentials_from_elements_at_0_K_eV": {"Se": -0.48, "Te": 0.0}, "in_equilibrium_with": ["the phases into which the crystal would decompose, in its place", "solid CuGaSe₂ from the Materials Project", "solid CuGaTe₂ from the Materials Project"]}}, "structure": {"cell": {"a": 35.382, "b": 5.875, "c": 5.86, "beta": 99.27}, "sites": [["Cu", "4c", 0.0363, 0, 0.2854], ["Cu", "4c", 0.1253, 0.5145, 0.3844], ["Cu", "4c", 0.2057, 0.5201, 0.9399], ["Ga", "4c", 0.0385, 0.498, 0.7887], ["Ga", "4c", 0.1246, 0.9961, 0.865], ["Ga", "4c", 0.2066, 0.9907, 0.4686], ["Te", "4c", 0.0812, 0.2501, 0.5629], ["Te", "4c", 0.0811, 0.7529, 0.0913], ["Te", "4c", 0.1663, 0.2633, 0.1652], ["Te", "4c", 0.2499, 0.2538, 0.7637], ["Se", "2a", 0, 0.2501, 0], ["Se", "2b", 0, 0.7478, 0.5], ["Se", "4c", 0.1649, 0.7494, 0.6637]], "relaxed_in": "r²SCAN+rVV10", "starting_structure": "a calculated one from the Materials Project"}, "ground_state": {"method": "r²SCAN+rVV10", "program": "our DFT code", "energy_above_hull_meV_per_atom": 17, "magnetic_order": "none"}, "notes_on_the_results": {"notes": ["Aligned by the mean electrostatic potential, HSE06's valence-band top lies 0.45 eV below r²SCAN+rVV10's, and its conduction-band bottom 0.22 eV above r²SCAN+rVV10's, whose gap is 0.64 eV with the supercell's settings. These values leave out spin–orbit coupling, which narrows the ground state's gap by 0.13 eV. Unless it is said below, a deep level stays put while those edges move, so its depth changes by that edge's shift.", "The defect is neutral at every Fermi level, with no level in the gap.", "At a charge of 0, it has 2 Cu at 2.42 Å and 2 Ga at 2.46 Å, where Te had 2 Cu at 2.55 Å and 2 Ga at 2.61 Å.", "These energies put the crystal 17 meV per atom above its competing phases of other formulas, which is within the functional's error, so it is taken as level with them, which narrows the chemical potentials' range or fixes them.", "When neutral it costs about nothing, so it mixes freely with the host.", "The remaining notes are on the crystal's structure and ground state.", "The ground state's band edges weren't searched for again with spin–orbit coupling, so its gap with that may be too wide."]}, "run_times": {"this_property": ["Our DFT code, r²SCAN single point (24 atoms, 20 k-points): 29 s on 4 vCPUs (AMD EPYC 9R45).", "Our DFT code, r²SCAN single point (24 atoms, 80 k-points): 26 s on 16 vCPUs (AMD EPYC).", "Our DFT code, r²SCAN single point with band energies, 3 runs (24 atoms): from 54 s (35 k-points, bands at 4 k-points) to 5.1 min (42 k-points, bands at 62 k-points) on 4 vCPUs (Intel Xeon), summing to 7.1 min.", "Our DFT code, HSE06 single point with band energies (24 atoms, 25 k-points, bands at 1 k-point): 7.7 min on 32 vCPUs (Intel Xeon).", "Our DFT code, r²SCAN DFPT Γ-point phonons, permittivity and Born charges with their ground state (24 atoms, 80 k-points, further k-points of its own for the field's response): 12 min on 16 vCPUs (AMD EPYC).", "pydefect, finite-size charge corrections, 12 runs: 2 to 4 s each on 4 vCPUs (Intel Xeon), summing to 31 s.", "Its runs, timed or not, include those on the perfect crystal, and any on an element, but not those behind its hull of competing phases."]}}